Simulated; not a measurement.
{"defect": "a dangling bond on Si, backed by two Si and one O", "passivant": "B in place of the Si", "place": "0.7 Å into the Si from interface 1, the upper (001) face of Si under HfSiO₄", "stack": "HfSiO₄ on Si(001)", "series": ["one dangling bond's passivants (at H108, a dangling bond on Si, backed by two Si and one O) in a stack of HfSiO₄ on Si(001), by the passivant", "B in place of the Si on the dangling bonds in a stack of HfSiO₄ on Si(001)"], "model": "The clean cell has 234 atoms and is 10.9 × 10.9 Å in the plane. It repeats 17 Å of Si and 16 Å of amorphous HfSiO₄, with no vacuum. The cell is a periodic stack of 17 Å of Si(001), at its own r²SCAN lattice in the plane, and 16 Å of amorphous HfSiO₄, of about 5.5 g/cm³. The channel's two faces have 24 Si–O and 4 Si–H bonds, and 2 Si–Si between their own atoms. The film has just enough oxygen to close every shell. The learned potentials NEP89 and PET-MAD melted the film and cooled it over about 160 ps, with restraints that kept the faces' chosen bonds, the layers and a small dipole, and kept it from crystallising. It was chosen from several such quenches for a clean gap and a weak field in the channel, in r²SCAN. r²SCAN made and undid 24 defects in it, to let it settle, and relaxed its atoms and its period. A real interface has many local structures, and this is only one model.", "method": "Plane-wave PAW DFT in our DFT code, with waves that fade out about a cutoff of 510 eV and end at 561, the one k-point (¼, ¼, ¼) and 0.01 eV of Gaussian smearing. The meta-GGA r²SCAN and the screened hybrid HSE06 each relaxed all the atoms, at a fixed lattice. The learned potential PET-MAD, which knows no charge, relaxed 11 starts of the bare defect and 29 with the passivant, and proposed their forms. Rough neutral single points, and then the relaxed states' orbitals, suggested which charges could be stable with the Fermi level between about -1.6 and 2.7 eV on HSE06's scale below. No charge past ±4 was tried, nor past ±2 in a cell that differs from the clean one only by an O atom or an added H. r²SCAN relaxed the likeliest forms, and any that were built by rule, with the charge +1, 0 or −1 when bare and +2, +1, 0, −1, −2, −3 or −4 with the passivant. HSE06 relaxed the lowest of them, and further starts. Each charge's lowest state was then solved again with a free spin and a search for lower electronic states. A charge counts only if it stays at the defect, and its periodic images are removed by this study's own solution of Komsa and Pasquarello's model for layered dielectrics. The single points are only of the charges that HSE06 holds. So small a cell can't show a shallow level. A layer's band edges are calculated apart, in the same functional on a k-mesh, and lined up by the potential at its inner atoms. They are the bulk material's, and lack a thin layer's confinement, though a monolayer's are those of the lone sheet. A crystal's have r²SCAN's shift from spin–orbit coupling, which nothing else has, and a glass's lie in the tails of its bands. No energy has vibrations or temperature.", "known_errors": "Against 10 measured activation energies of H₂'s reaction with dangling bonds and of the H's loss, with zero-point terms, HSE06 was 0.35 eV off on average (16% of their size). That missed our marks, but beat predicting no change between like cases. The others' mean misses were: HISS 0.36 eV (17%), r²SCAN 0.39 eV (18%). At the Si and Ge of a channel, its barriers counted from H₂ in the gas were on average 0.33 eV too low (21%), and its energies to free an H atom 0.48 eV too high (18%). Some of the measured barriers count from H₂ dissolved in the oxide, which could move that first error by 0.1 eV (6%) either way. Those are all in Si, SiGe, SiC or SiO₂, and no other material's, passivant's or step's energy was checked. r²SCAN's anharmonic X–H stretches were on average 2.6% from 12 measured ones, some of them on free surfaces. That failed our check, as it did no better between like cases than predicting no change. Against 10 measured levels of dangling bonds at Si and SiC under SiO₂, HSE06 was 0.58 eV off on average (28% of the gap). That failed our check, as it did no better between like cases than predicting no change. On Si its +1/0 levels were on average 0.31 eV too low (28%), and its 0/−1 levels 0.13 eV too high (12%). On SiC those of a C adatom over a second-layer C, which may not be the measured centre, were 2.01 eV too high (62%). Against 46 measured levels of main-group defects in bulk crystals, placed in the middle of such stacks' channels, HSE06 gave a value for 43, and was 0.13 eV off on average (7% of the gap). That missed our marks, but beat predicting no change between like cases. Against 24 measured levels of transition metals placed likewise, HSE06 was 0.18 eV off on average (13% of the gap). That passed our check. Against 9 measured levels in insulators, which are less surely assigned, HSE06 gave a value for 7, and was 0.54 eV off on average (8% of the insulator's calculated gap), mostly too low. That missed our marks, but beat predicting no change between like cases. Against 36 measured valence offsets at insulators, HSE06 was 0.73 eV off on average (36% of their size), mostly too low. That missed our marks, but beat predicting no change between like cases. HSE06's isotropic hyperfine couplings were a median of 22% from 9 measured ones. That missed our marks, but beat predicting no change between like cases. A 4×4 k-mesh moved r²SCAN's formation energies of seven defects by up to 0.03 eV (about 1%) in a stack on Si that is 12 Å wide, and a Si vacancy's by 0.18 eV (about 5%) in one of 11 Å. The search for forms had one round unless the method says two, and it can miss a lower one, above all in a glass. After one round, a harder search put some charge over 0.1 eV lower in r²SCAN in 18 of 70 random defects, by 0.55 eV on average (19% of those formation energies) and up to 1.3. After two, a third round did so in 8 of 50 others, by 0.47 eV on average (23% of those formation energies) and up to 1.0. A state with fewer than two unpaired electrons had our DFT code's light search for lower electronic states, and its standard one lowered none of 180 such states. In 139 defects, VASP's r²SCAN levels on the same structures differed by 0.02 eV on average (0.8% of the first layer's HSE06 gap). In 73 cases drawn at random, a wider search from another seed found a passivated form over 0.1 eV lower in r²SCAN for 21, by up to 3.44 eV (74% of its binding energy). In 69 cases, VASP's r²SCAN binding energy on the same structures differed by 0.03 eV on average (0.5%).", "notes": ["Where a charge has rebonded, that goes into its binding and reaction energies too.", "With the passivant: In HSE06's charge +2 and +1 every held start rebonded, so that the defect left the site at which it was made, or spread into the glass. A level to a charge that stayed includes that rearrangement, which needn't be undone when the carrier returns.", "With the passivant: At a level outside the gap of Si, one of the two charges would in time give its carrier to those bands. It stays at the defect here, since this thin cell's gap is wider or its own atoms hold it."], "conventions": "Edges, levels and orbitals count from each functional's own valence edge of Si, where that layer comes nearest to the bare defect. A built-in field makes that edge vary with depth, which moves any energy that changes the charge. A binding energy is what it takes to remove the passivant, and a reaction energy is negative where passivation gives energy off. A solid element has its r²SCAN structure, a dense k-mesh, and no spin unless it's Cr, Mn, Fe, Co or Ni. An energy at an edge or at mid-gap has the Fermi level there in Si, and each defect in its lowest held charge. Atoms keep their numbers in the clean stack, added ones follow those, and z runs across the layers. Each near atom is at its periodic image nearest the defect, so a bond may cross the cell's edge. An IAO charge is an atom's charge in our DFT code's intrinsic atomic orbitals.", "band_edges_eV": {"HSE06": {"Si": {"valence": 0.0, "conduction": 1.13}, "amorphous HfSiO₄": {"valence": -2.76, "conduction": 3.14}}, "HISS": {"Si": {"valence": 0.0, "conduction": 1.41}, "amorphous HfSiO₄": {"valence": -3.17, "conduction": 3.57}}, "TASK": {"Si": {"valence": 0.0, "conduction": 1.0}, "amorphous HfSiO₄": {"valence": -2.51, "conduction": 3.2}}, "r²SCAN": {"Si": {"valence": 0.0, "conduction": 0.76}, "amorphous HfSiO₄": {"valence": -2.22, "conduction": 2.53}}, "G₀W₀ from HSE06, in the bulk crystal, on HSE06's scale, with no like correction to the defect's levels": {"known_error": "G₀W₀'s edges aren't shown to be better than the hybrids'. It has no vertex terms or vibrations, its gap of Si is 1.41 eV, or 26% over the 1.12 measured at room temperature, and a start from r²SCAN made seven crystals' gaps 6 to 15% narrower.", "Si": {"valence": -0.55, "conduction": 0.86}}}, "reaction_energy_at_mid-gap_eV": {"exchanging atoms with α-rhombohedral B and Si": {"HSE06": -0.46, "HISS": -0.42, "r²SCAN": -0.34}}, "effect on the gap of Si": {"bare, it has a deep level in the gap; with the passivant, it is neutral across the gap": ["HSE06", "HISS", "TASK", "r²SCAN"]}, "lowest_held_charges_as_the_Fermi_level_rises_through_that_gap": {"bare": {"HSE06": ["+1", "0", "−1"], "HISS": ["+1", "0", "−1"], "TASK": ["+1", "0", "−1"], "r²SCAN": ["+1", "0"]}, "passivated": {"HSE06": ["0"], "HISS": ["0"], "TASK": ["0"], "r²SCAN": ["0"]}}, "charge_transition_levels_eV": {"bare": {"+1/0": {"HSE06": 0.36, "HISS": 0.49, "TASK": 0.03, "r²SCAN": 0.05}, "0/−1": {"HSE06": 1.06, "HISS": 1.4, "TASK": 0.95, "r²SCAN": 0.8}}, "passivated": {"+2/+1, which are never the lowest together in HSE06": {"HSE06": -0.03, "HISS": -0.02, "TASK": -0.18}, "+2/0": {"HSE06": -0.62, "HISS": -0.57, "TASK": -1.0}, "+1/0, which are never the lowest together in HSE06": {"HSE06": -1.21, "HISS": -1.12, "TASK": -1.82, "r²SCAN": -1.38}}}, "agreement_of_the_functionals": {"all_give_the_reaction_with_the_elements_one_sign": true}, "bare_at_mid-gap_in_HSE06": [{"charge": "0", "net_spin_moment_mu_B": 1, "atoms": [{"atom": "Si97", "bonds_angstrom": {"O107": 1.67, "Si94": 2.32, "Si91": 2.323}, "bond_angles_degrees": [106.6, 108.0, 113.8], "iao_charge": 0.49, "iao_charge_in_the_clean_stack": 0.65}], "largest_move_of_a_host_atom_angstrom": {"within 5 Å": 0.06, "beyond": 0.03}, "hirshfeld_spins": {"Si97": 0.56}, "hyperfine_couplings_MHz": [{"atom": "Si97", "isotope": "Si-29", "isotropic": -412.3, "principal_values": [-547.6, -346.2, -343.2]}, {"atom": "Si91", "isotope": "Si-29", "isotropic": -26.6, "principal_values": [-41.0, -20.4, -18.3]}, {"atom": "Si82", "isotope": "Si-29", "isotropic": -30.6, "principal_values": [-39.1, -27.1, -25.5]}, {"atom": "Si81", "isotope": "Si-29", "isotropic": -28.3, "principal_values": [-36.9, -24.6, -23.5]}], "localised_orbitals": [{"eV": -0.12, "spin": "up", "filling": 1.0, "share_on_the_near_atoms": 0.64, "largest_shares": {"Si97": 0.31, "Si91": 0.07, "Si94": 0.06}}, {"eV": 1.51, "spin": "down", "filling": 0.0, "share_on_the_near_atoms": 0.45, "largest_shares": {"Si97": 0.21, "Si91": 0.04, "Si94": 0.04, "Si82": 0.03}}], "included_correction_for_periodic_images_eV": 0.0}], "passivated_in_HSE06": [{"charge": "+2", "net_spin_moment_mu_B": 0, "atoms": [{"atom": "B235", "bonds_angstrom": {"O107": 1.342, "O113": 1.439, "Si94": 1.991}, "bond_angles_degrees": [106.2, 122.5, 126.7], "iao_charge": 0.33}], "new_bonds_angstrom": {"Si94–B235": 1.99, "O107–B235": 1.34, "O113–B235": 1.44}, "largest_move_of_a_host_atom_angstrom": {"within 5 Å": 0.91, "beyond": 0.19}, "localised_orbitals": [{"eV": 0.17, "spin": "both", "filling": 0.0, "share_on_the_near_atoms": 0.48, "largest_shares": {"Si91": 0.38}}], "included_correction_for_periodic_images_eV": 0.08}, {"charge": "+1", "net_spin_moment_mu_B": 1, "atoms": [{"atom": "B235", "bonds_angstrom": {"O107": 1.345, "O113": 1.445, "Si94": 1.981}, "bond_angles_degrees": [105.2, 121.0, 129.0], "iao_charge": 0.32}, {"atom": "Si91", "bonds_angstrom": {"Si82": 2.326, "Si83": 2.356, "Si100": 2.359}, "bond_angles_degrees": [103.6, 110.5, 119.4], "iao_charge": -0.13, "iao_charge_in_the_clean_stack": -0.16}], "new_bonds_angstrom": {"Si94–B235": 1.98, "O107–B235": 1.34, "O113–B235": 1.44}, "largest_move_of_a_host_atom_angstrom": {"within 5 Å": 0.87, "beyond": 0.14}, "hirshfeld_spins": {"Si91": 0.52}, "hyperfine_couplings_MHz": [{"atom": "Si91", "isotope": "Si-29", "isotropic": -238.5, "principal_values": [-370.0, -174.0, -171.6]}, {"atom": "Si75", "isotope": "Si-29", "isotropic": -27.2, "principal_values": [-37.5, -22.6, -21.6]}, {"atom": "Si76", "isotope": "Si-29", "isotropic": -22.6, "principal_values": [-33.9, -17.3, -16.7]}, {"atom": "B235", "isotope": "B-11", "isotropic": 21.6, "principal_values": [19.9, 21.2, 23.7]}], "localised_orbitals": [{"eV": 0.99, "spin": "down", "filling": 0.0, "share_on_the_near_atoms": 0.5, "largest_shares": {"Si91": 0.4}}], "included_correction_for_periodic_images_eV": 0.03}, {"charge": "0", "net_spin_moment_mu_B": 0, "atoms": [{"atom": "B235", "bonds_angstrom": {"O107": 1.349, "Si94": 2.034, "Si91": 2.036}, "bond_angles_degrees": [114.8, 115.0, 127.3], "iao_charge": 0.01}], "new_bonds_angstrom": {"Si91–B235": 2.04, "Si94–B235": 2.03, "O107–B235": 1.35}, "largest_move_of_a_host_atom_angstrom": {"within 5 Å": 0.4, "beyond": 0.04}, "included_correction_for_periodic_images_eV": 0.0, "near_atoms_angstrom": {"B235": [0.0, 0.0, 0.0], "O107": [0.76, 0.77, 0.8], "Si94": [-1.62, 0.93, -0.79], "Si91": [0.91, -1.69, -0.69], "Si98": [1.86, 2.01, 0.65], "Si82": [2.29, -0.38, -2.12], "Si81": [-0.38, 2.33, -2.2], "O223": [-0.43, 0.03, 3.65], "Si102": [-2.61, 2.51, 0.65], "Si86": [-3.16, -0.45, -1.91], "Si83": [-0.46, -3.12, -1.97], "Si73": [0.97, 0.97, -3.5], "Si90": [3.57, 0.97, -0.66], "Si100": [2.56, -2.73, 0.68], "O113": [-2.81, 1.63, 1.98], "Si89": [0.93, 3.65, -0.76], "O109": [2.06, 2.41, 2.2]}}], "charges_tried_and_not_held_with_the_passivant": {"r²SCAN": {"+2": "a hole lay in the stack's own filled states, wholly or in part", "−1": "an electron lay in the stack's own empty states, wholly or in part", "−2": "an electron lay in the stack's own empty states, wholly or in part", "−3": "an electron lay in the stack's own empty states, wholly or in part", "−4": "an electron lay in the stack's own empty states, wholly or in part"}}, "run_times": ["r²SCAN relaxation in our DFT code, 8 runs (233 to 234 atoms): 97 to 528 s each on 16 vCPUs (AMD EPYC, Intel Xeon).", "search of the defect's forms with the learned potential PET-MAD, 2 runs (233 atoms): 244 to 565 s each on 16 vCPUs (AMD EPYC, Intel Xeon).", "r²SCAN single point with a search for lower states in our DFT code, 4 runs (233 to 234 atoms): 191 to 465 s each on 16 vCPUs (AMD EPYC).", "r²SCAN rough single points on the proposed forms in our DFT code, 3 runs (233 atoms): 103 to 156 s each on 16 vCPUs (AMD EPYC, AMD EPYC 9755, Intel Xeon 6975P-C).", "HSE06 relaxation in our DFT code, 4 runs (233 to 234 atoms): 396 to 1,197 s each on 16 vCPUs (AMD EPYC, Intel Xeon).", "HSE06 single point with a search for lower states in our DFT code, 4 runs (233 to 234 atoms): 41 to 46 s each on one H200.", "HISS single point with a search for lower states in our DFT code, 3 runs (233 atoms): 63 to 80 s each on one H200.", "HISS single point with a search for lower states in our DFT code, 4 runs (233 to 234 atoms): 59 to 94 s each on one H100.", "TASK single point with a search for lower states in our DFT code, 4 runs (233 to 234 atoms): 209 to 1,010 s each on 16 vCPUs (AMD EPYC, Intel Xeon).", "r²SCAN relaxation in our DFT code, 17 runs (233 atoms): 13 to 28 s each on one H100.", "r²SCAN single point with a search for lower states in our DFT code, 4 runs (233 atoms): 15 to 36 s each on one H100.", "HSE06 relaxation in our DFT code, 3 runs (233 atoms): 16 to 32 s each on one H100.", "HSE06 single point with a search for lower states in our DFT code, 3 runs (233 atoms): 45 to 52 s each on one H100.", "TASK single point with a search for lower states in our DFT code, 3 runs (233 atoms): 15 to 28 s each on one H100."]}